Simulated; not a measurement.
{"formula": "NbCr4Al", "space_group": "F-43m", "property": "electric field gradients and quadrupole couplings", "method": {"name": "r²SCAN", "program": "dft", "known_error": "In our tests on 74 crystals, 83 quadrupole couplings of various elements lay typically 10% from the measured ones, and within 25% four times in five, though small ones can be far off."}, "notes": ["The gradients are for atoms at rest. Vzz is the tensor's principal value of largest size. A coupling is the size of eQVzz/h, for the isotope's tabulated quadrupole moment Q (Stone, IAEA, INDC(NDS)-0833, 2021).", "The remaining notes are on the crystal's structure and ground state.", "r²SCAN puts the magnetic metals Cr, Fe and Co too low in energy beside many of their compounds, so one that has been made can seem unstable, most of all where that element is among its competing phases."], "structure": {"cell": {"a": 6.805}, "sites": [["Nb", "4a", 0, 0, 0], ["Cr", "16e", 0.624, 0.624, 0.624], ["Al", "4c", 0.25, 0.25, 0.25]], "relaxed_in": "r²SCAN", "starting_structure": "a calculated one from the Alexandria database"}, "values": {"sites": {"Nb": {"Vzz_1e21_V_per_m2": 0.0}, "Cr": {"Vzz_1e21_V_per_m2": -3.11, "asymmetry": 0.0, "Vzz_axis": "along ⟨111⟩", "isotope": "53Cr", "quadrupole_coupling_size_MHz": 11.3, "highest_NQR_line_MHz": 5.63}, "Al": {"Vzz_1e21_V_per_m2": 0.0}}}, "ground_state": {"method": "r²SCAN", "program": "dft", "energy_above_hull_meV_per_atom": 220, "magnetic_order": "none"}, "notes_on_the_results": {"notes": ["Among the atoms of Cr, Vzz lies along 4 different directions.", "By Löwdin's projections, Cr's d orbitals hold 5.24 electrons, and dxy + dx²−y² − (dxz + dyz)/2 − dz² is −0.13, with z along the axis of Vzz. These counts move charge from anions to cations, so they compare only between sites with like neighbours, and to about 0.03 electron. A positive imbalance makes Vzz more positive, but uneven p orbitals, which aren't counted, often outweigh it."]}, "run_times": {"this_property": ["r²SCAN single point with electric field gradients, 2 runs (6 atoms): 11 s (13×13×13 k-mesh) and 17 s (17×17×17 k-mesh) on 4 vCPUs (AMD EPYC).", "r²SCAN single point (6 atoms, 10×10×10 k-mesh): 7 s on 4 vCPUs (AMD EPYC).", "Together these used 2.3 vCPU-minutes."]}}